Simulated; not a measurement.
{"formula": "TiCr3Pd12", "space_group": "P4/mmm", "property": "magnetic ground state among collinear orders", "method": {"name": "r²SCAN", "program": "dft", "known_error": "On metals of V to Ni other than oxides and halides in our tests, it told rightly whether a magnet has a net moment or is an antiferromagnet in 82 of 96, made strong magnets' net moments 14% too large on average, and gave moments to 13 of 22 that have no magnetic order. Its competing phases and elements may have used any of our builds. Put on one zero, their energies agreed within 0.13 meV per atom in nine of ten, but about one magnetic run in fifty ended in another state."}, "notes": ["The moments are spins alone, and a site's is that within a sphere whose radius is about 0.4 of its atom's shortest bond.", "A label such as Cr1 counts that element's sites, in the structure's order.", "Plain r²SCAN's moments in the antiferromagnetic metals that we tested were about right where the measured ones are large, but 1 to 2 μB too high where those are about 2 μB or less. Plain r²SCAN also gives moments, small or large, to many metals that have no magnetic order."], "caution": "Some of these results are doubtful; see the notes after them.", "structure": {"cell": {"a": 3.895, "c": 15.565}, "sites": [["Ti", "1a", 0, 0, 0], ["Cr", "1b", 0, 0, 0.5], ["Cr", "2g", 0, 0, 0.2523], ["Pd", "1c", 0.5, 0.5, 0], ["Pd", "1d", 0.5, 0.5, 0.5], ["Pd", "2h", 0.5, 0.5, 0.2489], ["Pd", "4i", 0, 0.5, 0.1225], ["Pd", "4i", 0, 0.5, 0.3754]], "relaxed_in": "r²SCAN", "starting_structure": "a calculated one from the Alexandria database"}, "values": {"magnetic_order": "antiferromagnetic", "kind_of_order_is_decided_in_this_method": true, "net_moment_μB_per_formula_unit": 0.0, "site_moments_μB": {"Cr1": [3.43, -3.43], "Cr2": [3.46, -3.46]}, "list_of_orders": [{"order": "the ground state's order (spins opposed in all of the Cr1–Cr2 pairs at 3.85 Å, all of the Cr1–Cr1 pairs at 3.90 Å and all of the Cr2–Cr2 pairs at 7.86 Å)", "energy_meV_per_magnetic_atom": -112}, {"order": "spins opposed in all of the Cr1–Cr2 pairs at 3.85 Å, all of the Cr1–Cr1 pairs at 3.90 Å and none of the Cr2–Cr2 pairs at 7.86 Å", "energy_meV_per_magnetic_atom": -110}, {"order": "spins opposed in half of the Cr1–Cr2 pairs at 3.85 Å, none of the Cr1–Cr1 pairs at 3.90 Å and all of the Cr2–Cr2 pairs at 7.86 Å", "energy_meV_per_magnetic_atom": -11.2}, {"order": "parallel spins", "energy_meV_per_magnetic_atom": 0}]}, "ground_state": {"method": "r²SCAN", "program": "dft", "energy_above_hull_meV_per_atom": 0}, "notes_on_the_results": {"notes": ["By their coarse meshes of k-points, the list's energies can be several meV off.", "Spins are opposed in all of the Cr1–Cr2 pairs at 3.85 Å and in all of the Cr1–Cr1 pairs at 3.90 Å.", "This is the lowest state found from 13 collinear starts. The list's distances and energies, per Cr, are from rougher runs with fewer k-points, on the structure relaxed from parallel spins. With the full k-points, and relaxed only where that promised a gain, this state lies 113 meV per Cr below parallel spins. Relaxing this order promised next to no gain, so its structure is the one to which the parallel start relaxed. The list leaves out further states, from −1.2 up."]}}